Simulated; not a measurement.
{"formula": "Pd5Sb2Te2", "space_group": "C2/m", "property": "electric field gradients and quadrupole couplings", "method": {"name": "r²SCAN", "program": "our DFT code", "known_error": "In our tests on 74 crystals, 83 quadrupole couplings of various elements lay typically 10% from the measured ones, and within 25% four times in five, though small ones can be far off."}, "notes": ["The gradients are for atoms at rest. Vzz is the tensor's principal value of largest size. A coupling is the size of eQVzz/h, for the isotope's tabulated quadrupole moment Q (Stone, IAEA, INDC(NDS)-0833, 2021). A site's number counts its element's sites in the structure's order.", "Spin–orbit coupling is left out, which can move the gradients at and beside Sb and Te. In our tests it moved some heavy elements' by next to nothing, and Bi's in Bi₂Se₃ by over half."], "caution": "Some of these results are doubtful; see the notes after them.", "values": {"sites": {"Pd1": {"Vzz_1e21_V_per_m2": -4.32, "asymmetry": 0.23, "isotope": "105Pd", "quadrupole_coupling_size_MHz": 68.9, "highest_NQR_line_MHz": 20.5}, "Pd2": {"Vzz_1e21_V_per_m2": -3.18, "asymmetry": 0.15, "isotope": "105Pd", "quadrupole_coupling_size_MHz": 50.8, "highest_NQR_line_MHz": 15.2}, "Pd3": {"Vzz_1e21_V_per_m2": -2.29, "asymmetry": 0.84, "isotope": "105Pd", "quadrupole_coupling_size_MHz": 36.6, "highest_NQR_line_MHz": 9.94}, "Sb": {"Vzz_1e21_V_per_m2": 6.04, "asymmetry": 0.4, "Vzz_axis": "towards a neighbouring Pd", "isotope": "121Sb", "quadrupole_coupling_size_MHz": 79.3, "highest_NQR_line_MHz": 23.1}, "Te": {"Vzz_1e21_V_per_m2": -11.8, "asymmetry": 0.7}}}, "structure": {"cell": {"a": 12.97, "b": 4.081, "c": 8.76, "beta": 123.24}, "sites": [["Pd", "2a", 0, 0, 0], ["Pd", "4i", 0.1001, 0, 0.7839], ["Pd", "4i", 0.4095, 0, 0.7162], ["Sb", "4i", 0.351, 0, 0.9773], ["Te", "4i", 0.1382, 0, 0.512]], "relaxed_in": "r²SCAN", "starting_structure": "a calculated one from the Alexandria database"}, "ground_state": {"method": "r²SCAN", "program": "our DFT code", "energy_above_hull_meV_per_atom": 90, "magnetic_order": "none"}, "notes_on_the_results": {"notes": ["By Löwdin's projections, Sb's p orbital along the axis of Vzz holds 1.06 electrons, and the two across it 1.10 each on average. These counts move charge from anions to cations, so they compare only between sites with like neighbours, and to about 0.03 electron. In our tests an imbalance of under 0.2 electron followed the gradient poorly.", "The gradient at Pd1, Pd2 and Pd3 is what is left of large parts that cancel. In our repeats of gradients over 0.3 × 10²¹ V/m² that passed our other checks, our DFT code's and VASP's sizes differed by over a quarter at 3 of 36 sites of Pd and 12 of 55 of Pt.", "At Pd1, Pd2, Pd3 and Te, a coarser mesh of k-points may change the gradient by up to a quarter, or by 0.04 × 10²¹ V/m² where it is small.", "Where the asymmetry is near 1, Vzz's sign and axis say little."]}, "run_times": {"this_property": ["Our DFT code, r²SCAN single point with electric field gradients, 2 runs (9 atoms): 23 s (1,080 k-points) and 49 s (2,304 k-points) on 16 vCPUs (Intel Xeon).", "Our DFT code, r²SCAN single point (9 atoms, 450 k-points): 35 s on 16 vCPUs (Intel Xeon).", "Together these used 29 vCPU-minutes."]}}